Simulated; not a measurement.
{"material": "Pt₂Sn₃ on AlGaN₂(000-1)", "family": "contacts to nitride semiconductors", "design": {"semiconductor": "AlGaN2", "face": "(000-1)", "contact": "Pt2Sn3"}, "name": "Pt₂Sn₃ on AlGaN₂(000-1)", "semiconductor": "AlGaN2", "semiconductor_face": "(000-1)", "contact": "Pt2Sn3", "contact_structure": "relaxed from COD 1522860", "contact_space_group": "P6_3/mmc", "spin": "none, so any magnetic order is left out", "terminating_element": null, "segregated_element": null, "method": "Periodic cells of alternating semiconductor and contact, each with two interfaces and its own orientation of the contact, which takes the strain. The learned potential PET-MAD chose each cell's endings and arrangement. Our DFT code then relaxed all but the semiconductor's middle in r²SCAN (PAW, 480 eV). A barrier joins r²SCAN's Fermi level to the bulk's HSE06 band edges through the electrostatic potential in that middle, with spin–orbit coupling in the valence edge. It is the named face's, and the interface energy is the mean of that face's and the opposite one's. The interface energy is against the bulk semiconductor and the strained contact, whose strain energy is the learned potential's, at the chemical potentials given, which are in the middle of any range that is left free, and against the pure element for any added atoms. That with no reservoir has each cell at the potentials that favour it least, of those that the two crystals allow with the difference between the two mixed elements held as given. A relaxation has settled once its forces are under 0.12 eV/Å and the next step promises under 0.03 eV, or once they are under 0.35 eV/Å and two steps have gained under 0.03 eV.", "check_against_measurements": {"summary": "This method failed its comparison with measurements on such contacts. Against published electron barriers of 13 contacts on GaN and AlN, it was 1.16 eV off (root mean square), though studies of n-type and p-type layers differ by more than that among themselves. Within one study, the difference between two contacts was 1.00 eV off, which is worse than the 0.42 eV of predicting none. AlGaN₂, BN, most compounds and interface energies are unchecked. That comparison came before the search was made to favour stoichiometric faces, and a rerun of most of its cases was still worse than predicting none. The calculated gaps of GaN and AlN are 3.15 and 5.61 eV, against a measured 3.43 (Liu et al., MRS Proceedings) and 6.02 (Physical Review B 82, 075208, 2010). So these values are this method's, and aren't known to be a real contact's.", "properties": {}}, "notes": ["with one cell, the barrier is that of the arrangement found, and another search could give a different one", "across this face the ordered alloy is a stack of pure planes, and each face is tried with only three of its four endings, so which parent compound's layer the contact meets, and a surplus of up to a plane, needn't be a preference", "on this polar face the barrier is rough, as the potential's slope in the semiconductor's middle is followed in a straight line to the face", "every interface is clean and at 0 K; the search lets the outer 3 to 4 Å of each crystal mix, which for a reactive metal can take up most or all of the contact, as that may be only 11 Å thick", "the search is short and can miss the lowest arrangement, and the barriers have no image lowering or band bending", "the k-mesh is shifted to leave out the zone's centre, so states at a band's very edge aren't sampled; a negative barrier means that the Fermi level lies in the band, and its size is rough", "VASP supplied the band edges' small steps from the k-mesh to the true extrema, and the spin–orbit shift", "the two mixed elements' chemical potentials differ as the energies of formation of AlN and GaN do, or as nearly as the contact allows", "in choosing the cells, any more or less N than a stoichiometric face has was priced at whichever end of the semiconductor's range of chemical potentials favours it least", "AlGaN₂ is an ordered crystal, which stands for the alloy with equal parts", "the search could add or remove outer atoms, so the element that meets the contact needn't be the one that usually ends this face"], "electron_barrier_eV": 2.34, "hole_barrier_eV": 1.84, "hse06_band_gap_eV": 4.18, "interface_energy_J_per_m2": 1.82, "interface_energy_with_no_reservoir_J_per_m2": 1.85, "values_are": "means over the cells", "cells_without_a_result": 0, "barrier_standard_error_eV": 0.27, "barrier_standard_error_is": "from the 0.27 eV by which such a contact's cells usually scatter", "chemical_potentials_against_the_elements_eV": {"Al": -2.6, "Ga": -0.65, "N": -0.65, "Pt": -0.73, "Sn": -0.49}, "cells": [{"contact_face": "(0001)", "contact_strains_percent": [-4.8, -4.8], "area_angstrom2": 60.0, "formula": "Al35Ga28N63Pt27Sn41", "electron_barrier_eV": 2.34, "hole_barrier_eV": 1.84, "interface_energy_J_per_m2": 1.82, "rough_electron_barrier_at_the_opposite_face_eV": 1.61, "k_mesh": [4, 4, 1], "largest_force_eV_per_angstrom": 0.154, "relaxation_settled": true, "thickest_mixed_layer_angstrom": 0.0, "contact_atoms": 68, "contact_atoms_over_3.6_angstrom_from_the_semiconductors": 55, "structure_from_the_learned_potential": {"lattice_angstrom": [[6.291, 5.448, 0.0], [-7.864, 2.724, 0.0], [1.881, -1.992, 47.726]], "species": ["Sn", "Sn", "Sn", "Sn", "Pt", "Pt", "Pt", "Pt", "Sn", "Sn", "Sn", "Sn", "N", "Al", "Al", "Al", "Al", "N", "N", "N", "N", "N", "N", "Al", "Al", "Al", "Ga", "Ga", "Ga", "N", "N", "N", "Ga", "Ga", "Ga", "N", "N", "N", "N", "Ga", "Al", "Al", "Al", "Al", "Al", "Al", "Al", "N", "N", "N", "N", "N", "N", "N", "Ga", "Ga", "Ga", "Ga", "Ga", "Ga", "Ga", "N", "N", "N", "N", "N", "N", "N", "Al", "Al", "Al", "Al", "Al", "Al", "Al", "N", "N", "N", "N", "N", "N", "N", "Ga", "Ga", "Ga", "Ga", "Ga", "Ga", "Ga", "N", "N", "N", "N", "N", "N", "N", "Al", "Al", "Al", "Al", "Al", "Al", "Al", "N", "N", "N", "N", "N", "N", "N", "Ga", "Ga", "Ga", "Ga", "Ga", "Ga", "Ga", "N", "N", "N", "N", "N", "N", "N", "Al", "Al", "Al", "Al", "Al", "Al", "Al", "N", "N", "N", "N", "N", "N", "N", "Sn", "Sn", "Pt", "Sn", "Sn", "Pt", "Sn", "Pt", "Sn", "Sn", "Sn", "Sn", "Pt", "Pt", "Pt", "Pt", "Sn", "Sn", "Sn", "Sn", "Pt", "Pt", "Pt", "Pt", "Sn", "Sn", "Sn", "Sn", "Sn", "Sn", "Sn", "Sn", "Pt", "Pt", "Pt", "Pt", "Sn", "Sn", "Sn", "Sn", "Pt", "Pt", "Pt", "Pt", "Sn", "Sn", "Sn", "Sn", "Sn", "Sn", "Sn", "Sn", "Pt", "Pt", "Pt", "Pt"], "cartesian_positions_angstrom": [[-0.264, 0.277, -14.89], [2.717, 3.288, -15.808], [-4.574, 1.836, -15.022], [-1.221, 4.719, -15.883], [-0.308, 7.298, -12.663], [-3.543, 4.238, -14.597], [0.306, 2.875, -14.661], [3.448, 5.572, -13.47], [-1.912, 2.655, -13.134], [-2.807, 6.214, -12.935], [0.939, 4.903, -13.073], [-5.761, 4.387, -12.986], [-6.317, 3.659, -9.804], [3.19, 5.446, -10.728], [-3.156, 5.464, -10.361], [0.007, 5.511, -10.458], [-1.59, 2.72, -10.439], [3.136, 3.679, -9.932], [-1.527, 0.87, -10.014], [1.63, 6.348, -9.952], [-0.013, 3.658, -9.947], [-1.562, 6.321, -9.798], [-3.212, 3.611, -9.961], [-7.785, 2.655, -10.472], [1.581, 2.737, -10.414], [-4.823, 2.71, -10.461], [-1.572, 0.886, -7.986], [3.139, 3.654, -7.933], [1.599, 6.351, -7.947], [1.574, 2.74, -7.277], [-0.021, -0.0, -7.26], [-4.726, 2.709, -7.273], [-0.002, 3.637, -7.922], [-1.565, 6.349, -7.852], [-3.173, 3.621, -7.919], [-1.58, 2.713, -7.331], [-3.163, 5.437, -7.284], [0.026, 5.445, -7.279], [3.159, 5.455, -7.286], [-6.303, 3.636, -7.857], [-4.718, 2.717, -5.367], [-3.152, 5.442, -5.369], [-1.573, 2.717, -5.394], [0.012, 5.446, -5.368], [-0.007, 0.003, -5.358], [1.569, 2.732, -5.368], [3.149, 5.453, -5.375], [-6.289, 3.637, -4.821], [3.142, 3.634, -4.821], [-3.143, 3.625, -4.825], [-1.573, 6.349, -4.825], [-1.577, 0.911, -4.816], [-0.007, 3.628, -4.821], [1.578, 6.354, -4.812], [-6.291, 3.632, -2.846], [3.145, 3.632, -2.846], [-3.145, 3.632, -2.846], [-1.573, 6.356, -2.846], [-1.573, 0.908, -2.846], [0.0, 3.632, -2.846], [1.573, 6.356, -2.846], [-4.718, 2.724, -2.178], [-3.145, 5.448, -2.178], [-1.573, 2.724, -2.178], [0.0, 5.448, -2.178], [0.0, 0.0, -2.178], [1.573, 2.724, -2.178], [3.145, 5.448, -2.178], [-4.718, 2.724, -0.286], [-3.145, 5.448, -0.286], [-1.573, 2.724, -0.286], [0.0, 5.448, -0.286], [0.0, 0.0, -0.286], [1.573, 2.724, -0.286], [3.145, 5.448, -0.286], [-6.291, 3.632, 0.286], [3.145, 3.632, 0.286], [-3.145, 3.632, 0.286], [-1.573, 6.356, 0.286], [-1.573, 0.908, 0.286], [0.0, 3.632, 0.286], [1.573, 6.356, 0.286], [-6.291, 3.632, 2.252], [3.145, 3.632, 2.252], [-3.145, 3.632, 2.252], [-1.573, 6.356, 2.252], [-1.573, 0.908, 2.252], [0.0, 3.632, 2.252], [1.573, 6.356, 2.252], [-4.718, 2.724, 2.919], [-3.145, 5.448, 2.919], [-1.573, 2.724, 2.919], [0.0, 5.448, 2.919], [0.0, 0.0, 2.919], [1.573, 2.724, 2.919], [3.145, 5.448, 2.919], [-4.714, 2.725, 4.812], [-3.144, 5.446, 4.81], [-1.572, 2.724, 4.809], [-0.0, 5.449, 4.81], [0.001, 0.002, 4.81], [1.572, 2.723, 4.81], [3.147, 5.449, 4.811], [-6.29, 3.63, 5.388], [3.146, 3.63, 5.383], [-3.14, 3.63, 5.398], [-1.574, 6.358, 5.386], [-1.572, 0.91, 5.394], [-0.002, 3.632, 5.39], [1.571, 6.356, 5.386], [-1.574, 6.36, 7.341], [3.147, 3.627, 7.338], [-0.002, 3.634, 7.348], [1.568, 6.361, 7.342], [-6.294, 3.634, 7.346], [-1.576, 0.911, 7.352], [-3.133, 3.629, 7.36], [3.138, 5.443, 8.0], [1.57, 2.727, 8.007], [-0.006, 5.451, 8.012], [-3.14, 5.45, 8.011], [-4.718, 2.732, 8.01], [6.285, 5.45, 8.022], [-1.558, 2.719, 8.054], [3.105, 5.425, 9.881], [1.589, 2.73, 9.893], [0.005, 5.471, 9.9], [-3.144, 5.461, 9.901], [-4.719, 2.718, 9.899], [6.274, 5.449, 9.909], [-1.54, 2.711, 9.957], [1.561, 6.372, 10.444], [3.152, 3.61, 10.454], [-3.12, 3.634, 10.46], [-6.311, 3.64, 10.463], [-1.571, 6.363, 10.492], [-1.61, 0.871, 10.508], [0.037, 3.66, 10.517], [-3.198, 3.688, 12.592], [4.186, 5.937, 12.596], [1.563, 6.708, 12.653], [0.544, 4.0, 12.632], [-6.206, 3.663, 12.641], [3.204, 3.349, 12.686], [-1.554, 6.42, 12.682], [-1.291, 2.544, 14.031], [-4.212, 1.745, 15.26], [3.132, 3.264, 15.338], [-0.016, 0.585, 15.447], [-0.843, 4.655, 15.594], [-2.418, 6.497, 16.71], [1.539, 5.01, 16.768], [-5.519, 3.703, 16.661], [-1.815, 2.29, 16.733], [3.85, 5.479, 18.111], [-0.035, 6.887, 18.098], [0.693, 2.754, 18.025], [-3.234, 4.21, 18.054], [-2.421, 6.421, 19.564], [1.494, 5.046, 19.588], [-5.582, 3.71, 19.531], [-1.652, 2.34, 19.504], [-0.076, 0.54, 20.601], [-4.003, 1.893, 20.59], [3.078, 3.232, 20.632], [-0.87, 4.582, 20.623], [-2.41, 6.434, 22.459], [1.496, 5.086, 22.466], [-5.582, 3.661, 22.48], [-1.666, 2.313, 22.496], [-0.075, 0.509, 23.586], [-4.013, 1.871, 23.632], [3.078, 3.241, 23.467], [-0.863, 4.6, 23.527], [3.862, 5.539, 25.028], [-0.062, 6.891, 25.062], [0.699, 2.776, 24.957], [-3.22, 4.125, 24.995], [-0.067, 0.543, 26.456], [-4.002, 1.898, 26.54], [3.057, 3.23, 26.251], [-0.863, 4.592, 26.346], [-2.477, 6.404, 27.47], [1.499, 4.974, 27.51], [-5.583, 3.817, 27.615], [-1.582, 2.389, 27.638], [-0.122, 0.31, 29.69], [-4.061, 1.782, 29.471], [3.349, 3.531, 29.742], [-0.89, 4.937, 29.687], [-2.364, 6.483, 31.419], [1.507, 5.106, 30.93], [-5.508, 3.855, 30.262], [-1.623, 2.45, 30.297]]}, "structure_relaxed_in_r2scan": {"lattice_angstrom": [[6.291, 5.448, 0.0], [-7.864, 2.724, 0.0], [1.828, -2.021, 47.742]], "species": ["Sn", "Sn", "Sn", "Sn", "Pt", "Pt", "Pt", "Pt", "Sn", "Sn", "Sn", "Sn", "N", "Al", "Al", "Al", "Al", "N", "N", "N", "N", "N", "N", "Al", "Al", "Al", "Ga", "Ga", "Ga", "N", "N", "N", "Ga", "Ga", "Ga", "N", "N", "N", "N", "Ga", "Al", "Al", "Al", "Al", "Al", "Al", "Al", "N", "N", "N", "N", "N", "N", "N", "Ga", "Ga", "Ga", "Ga", "Ga", "Ga", "Ga", "N", "N", "N", "N", "N", "N", "N", "Al", "Al", "Al", "Al", "Al", "Al", "Al", "N", "N", "N", "N", "N", "N", "N", "Ga", "Ga", "Ga", "Ga", "Ga", "Ga", "Ga", "N", "N", "N", "N", "N", "N", "N", "Al", "Al", "Al", "Al", "Al", "Al", "Al", "N", "N", "N", "N", "N", "N", "N", "Ga", "Ga", "Ga", "Ga", "Ga", "Ga", "Ga", "N", "N", "N", "N", "N", "N", "N", "Al", "Al", "Al", "Al", "Al", "Al", "Al", "N", "N", "N", "N", "N", "N", "N", "Sn", "Sn", "Pt", "Sn", "Sn", "Pt", "Sn", "Pt", "Sn", "Sn", "Sn", "Sn", "Pt", "Pt", "Pt", "Pt", "Sn", "Sn", "Sn", "Sn", "Pt", "Pt", "Pt", "Pt", "Sn", "Sn", "Sn", "Sn", "Sn", "Sn", "Sn", "Sn", "Pt", "Pt", "Pt", "Pt", "Sn", "Sn", "Sn", "Sn", "Pt", "Pt", "Pt", "Pt", "Sn", "Sn", "Sn", "Sn", "Sn", "Sn", "Sn", "Sn", "Pt", "Pt", "Pt", "Pt"], "cartesian_positions_angstrom": [[-0.052, 0.302, -15.067], [2.703, 3.285, -15.895], [-4.761, 1.999, -15.101], [-1.179, 4.828, -16.007], [-0.206, 7.413, -12.636], [-3.502, 4.323, -14.662], [0.32, 2.917, -14.709], [3.345, 5.576, -13.082], [-1.935, 2.626, -13.29], [-2.722, 6.324, -13.049], [0.816, 5.021, -13.201], [-5.726, 4.497, -12.998], [-6.31, 3.651, -9.798], [3.169, 5.444, -10.595], [-3.16, 5.473, -10.435], [0.005, 5.516, -10.492], [-1.602, 2.703, -10.516], [3.143, 3.658, -9.873], [-1.522, 0.879, -9.971], [1.608, 6.341, -9.891], [-0.01, 3.643, -9.988], [-1.576, 6.321, -9.82], [-3.216, 3.607, -10.008], [-7.778, 2.662, -10.51], [1.61, 2.711, -10.418], [-4.86, 2.669, -10.55], [-1.558, 0.89, -7.984], [3.143, 3.646, -7.919], [1.59, 6.35, -7.94], [1.559, 2.74, -7.269], [-0.012, -0.006, -7.249], [-4.716, 2.713, -7.264], [-0.007, 3.636, -7.97], [-1.572, 6.346, -7.888], [-3.177, 3.617, -7.985], [-1.585, 2.721, -7.328], [-3.159, 5.422, -7.278], [0.014, 5.436, -7.274], [3.164, 5.458, -7.271], [-6.299, 3.63, -7.879], [-4.715, 2.718, -5.375], [-3.151, 5.436, -5.381], [-1.577, 2.721, -5.406], [0.004, 5.441, -5.379], [-0.007, -0.001, -5.366], [1.566, 2.73, -5.376], [3.152, 5.451, -5.38], [-6.29, 3.632, -4.81], [3.146, 3.632, -4.81], [-3.143, 3.625, -4.81], [-1.575, 6.349, -4.811], [-1.574, 0.914, -4.807], [-0.009, 3.627, -4.811], [1.573, 6.351, -4.806], [-6.291, 3.632, -2.846], [3.145, 3.632, -2.846], [-3.145, 3.632, -2.846], [-1.573, 6.356, -2.846], [-1.573, 0.908, -2.846], [0.0, 3.632, -2.846], [1.573, 6.356, -2.846], [-4.718, 2.724, -2.178], [-3.145, 5.448, -2.178], [-1.573, 2.724, -2.178], [0.0, 5.448, -2.178], [0.0, 0.0, -2.178], [1.573, 2.724, -2.178], [3.145, 5.448, -2.178], [-4.718, 2.724, -0.286], [-3.145, 5.448, -0.286], [-1.573, 2.724, -0.286], [0.0, 5.448, -0.286], [0.0, 0.0, -0.286], [1.573, 2.724, -0.286], [3.145, 5.448, -0.286], [-6.291, 3.632, 0.286], [3.145, 3.632, 0.286], [-3.145, 3.632, 0.286], [-1.573, 6.356, 0.286], [-1.573, 0.908, 0.286], [0.0, 3.632, 0.286], [1.573, 6.356, 0.286], [-6.291, 3.632, 2.252], [3.145, 3.632, 2.252], [-3.145, 3.632, 2.252], [-1.573, 6.356, 2.252], [-1.573, 0.908, 2.252], [0.0, 3.632, 2.252], [1.573, 6.356, 2.252], [-4.718, 2.724, 2.919], [-3.145, 5.448, 2.919], [-1.573, 2.724, 2.919], [0.0, 5.448, 2.919], [0.0, 0.0, 2.919], [1.573, 2.724, 2.919], [3.145, 5.448, 2.919], [-4.71, 2.723, 4.82], [-3.138, 5.444, 4.818], [-1.566, 2.722, 4.815], [0.006, 5.447, 4.816], [0.006, 0.0, 4.816], [1.578, 2.722, 4.818], [3.152, 5.446, 4.819], [-6.285, 3.629, 5.383], [3.154, 3.628, 5.378], [-3.133, 3.628, 5.391], [-1.565, 6.357, 5.381], [-1.565, 0.909, 5.388], [0.004, 3.631, 5.386], [1.578, 6.354, 5.38], [-1.558, 6.355, 7.346], [3.164, 3.623, 7.344], [0.009, 3.628, 7.355], [1.581, 6.355, 7.347], [-6.28, 3.629, 7.352], [-1.56, 0.909, 7.358], [-3.116, 3.623, 7.365], [3.155, 5.443, 7.983], [1.585, 2.723, 7.99], [0.008, 5.445, 8.005], [-3.121, 5.443, 7.999], [-4.701, 2.726, 7.994], [6.299, 5.443, 8.015], [-1.545, 2.713, 8.055], [3.125, 5.421, 9.877], [1.617, 2.725, 9.886], [0.03, 5.462, 9.908], [-3.123, 5.46, 9.901], [-4.699, 2.707, 9.894], [6.295, 5.441, 9.915], [-1.526, 2.709, 9.976], [1.586, 6.362, 10.419], [3.178, 3.614, 10.41], [-3.109, 3.634, 10.449], [-6.282, 3.635, 10.431], [-1.545, 6.353, 10.49], [-1.591, 0.865, 10.505], [0.063, 3.647, 10.507], [-3.263, 3.745, 12.594], [4.183, 5.963, 12.612], [1.537, 6.66, 12.646], [0.561, 3.901, 12.644], [-6.183, 3.632, 12.627], [3.259, 3.424, 12.658], [-1.505, 6.437, 12.708], [-1.392, 2.602, 14.019], [-4.259, 1.77, 15.234], [3.11, 3.319, 15.3], [-0.106, 0.657, 15.456], [-0.885, 4.674, 15.598], [-2.447, 6.539, 16.655], [1.492, 5.038, 16.719], [-5.583, 3.746, 16.588], [-1.877, 2.347, 16.708], [3.8, 5.519, 18.048], [-0.071, 6.926, 18.047], [0.668, 2.794, 17.985], [-3.3, 4.252, 18.002], [-2.46, 6.452, 19.502], [1.466, 5.08, 19.552], [-5.619, 3.764, 19.488], [-1.68, 2.373, 19.459], [-0.107, 0.563, 20.55], [-4.033, 1.934, 20.514], [3.055, 3.276, 20.568], [-0.896, 4.625, 20.552], [-2.46, 6.447, 22.423], [1.469, 5.112, 22.422], [-5.598, 3.7, 22.421], [-1.724, 2.35, 22.408], [-0.107, 0.555, 23.447], [-4.04, 1.907, 23.577], [3.048, 3.266, 23.456], [-0.893, 4.612, 23.449], [3.816, 5.554, 24.976], [-0.072, 6.9, 24.961], [0.701, 2.819, 24.867], [-3.245, 4.148, 24.996], [-0.089, 0.542, 26.242], [-4.03, 1.878, 26.505], [3.052, 3.268, 26.265], [-0.865, 4.638, 26.257], [-2.44, 6.48, 27.528], [1.416, 4.919, 27.602], [-5.708, 3.821, 27.541], [-1.523, 2.386, 27.519], [-0.245, 0.204, 29.996], [-4.059, 1.845, 29.313], [3.447, 3.487, 29.814], [-1.116, 5.077, 29.833], [-2.434, 6.516, 31.92], [1.457, 5.108, 30.578], [-5.596, 3.796, 30.2], [-1.64, 2.459, 30.167]]}}], "run_times": ["structure search with the learned potential PET-MAD (194 atoms): 1,496 s on 16 vCPUs (AMD EPYC).", "r²SCAN relaxation in our DFT code (194 atoms): 532 s on 16 vCPUs (Intel Xeon).", "r²SCAN single point in our DFT code (194 atoms): 1,565 s on 16 vCPUs (AMD EPYC)."]}